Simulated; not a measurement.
{"step": "Ru(PF3)4* → Ru(PF3)3* + PF3*", "face": "CsCl-type RuSi(110)", "about": "Part of a network of reactions for the thermal atomic layer deposition of RuSi on itself. The slab was cut from the crystal at rev-vdW-DF2's lattice (a = 2.931 Å), and is 6.3 Å thick, with its lowest 50% of atoms held and Ru and Si outermost. In rev-vdW-DF2 it had the lowest surface energy of 8 endings of 5 low-index faces that aren't polar, each in its smallest cell, at chemical potentials midway between those of the film's equilibria with its two neighbouring solids. In rev-vdW-DF2's tests of this slab with Cl, CO and an adatom, a finer k-mesh than the energies' moved an energy of adsorption by up to 0.03 eV (1.5%), a wider cell (where the site was the same) by 0.02 eV (1.1%), and more held layers by 0.04 eV (2.2%), where the percentages are of those energies' mean size. The film is taken to be this form of the crystal, though it may grow in another, or be amorphous.", "method": "Plane-wave PAW DFT in our DFT code. rev-vdW-DF2 made the structures and vibrations, from starts that learned potentials proposed, and r²SCAN+rVV10, optB88-vdW and RPBE are single points on those structures. optB88-vdW is close kin to rev-vdW-DF2, so their agreement shows little, and RPBE has no dispersion, so it binds large fragments too weakly. A star marks what is adsorbed. Each fragment is alone in its cell on a clean face, where a film that grows is crowded and rough. Energies are electronic, with no zero-point energy unless they say so. The slab is Ru56Si56, with its lowest 56 atoms held, in a cell of 1.70 nm² by 25 Å, with a dipole correction. Its k-mesh is 2×2 shifted for structures and 3×3 for energies, which are extrapolated from a Gaussian smearing of 0.2 eV. Each energy had a search for lower electronic states. rev-vdW-DF2's also tested for a magnet, and the other methods have spin only where it found one. Wavenumbers are with the slab held still, so by the reduced mass the stretch of a bond to one of its atoms is too low, by up to about half where that atom is much the lighter. Reactants and products are each at their lowest found, and apart, from runs that aren't among those timed here. Atoms count as bonded within 1.22 times the sum of their covalent radii plus 0.1 Å, and hollows of different stacking aren't told apart.", "search": "The learned potential PET-MAD began 18 scans and 40 guesses with the bonds half made, and refined the lowest, which it also tried at 24 other places. Another learned potential climbed from 32 copies of the lowest tops. DFT tried 1 of the lowest paths, and a lower one may exist. Moves between sites and conformers are taken to be faster than the step. One calculator jumped between all these structures, which is the likely cause of any warning on its trajectory's energy.", "known_errors": ["Against 15 barriers of small molecules on Ru, Rh, Ir and NiAl, derived from measurements (three are those of functionals that match molecular beams, one of them RPBE), the mean absolute error was 0.41 eV (46% of the mean size) in rev-vdW-DF2, 0.50 (55%) in r²SCAN+rVV10, 0.35 (39%) in optB88-vdW and 0.16 (18%) in RPBE. On average rev-vdW-DF2 put the 7 from the gas 0.56 eV (77%) too low, the 5 splittings on the surface 0.29 eV (31%) too low and the 3 recombinations 0.28 eV (22%) too high. In rev-vdW-DF2, 29 differences between them of over 0.2 eV (0.87 on average) were 58% off, and 86% had the right sign. So rev-vdW-DF2 missed our pass mark (0.2 eV and 25%, with differences under 50% off and 85% right in sign). RPBE met it. Trends between faces are barely tested. No measured case had a halogen, a precursor or a large ligand, or was on Mo or a silicide.", "In all 26 whole reactions that were checked against tabulated enthalpies (of metal halides, carbonyls and RuO₄), all four methods put the way from the gaseous precursor to the film too far uphill, by a mean 1.6 to 1.9 eV a molecule (47% to 57% of the mean size). Their spread doesn't show this error, and how it's shared among the steps is unknown.", "A random 162 steps were searched again on PET-MAD alone, about three times as hard and from another seed. In rev-vdW-DF2 its top was over 0.1 eV lower (about 14% of a typical barrier) in 24, and that much higher in 11. Only 10 of the lower ones were converged saddles that lead to the products, and those were at most 0.5 eV lower.", "As a test of the program alone, VASP made r²SCAN+rVV10 single points on the same structures for 1099 steps of smaller fragments without spin. Its barriers differed from our DFT code's by a mean 0.004 eV (0.6% of their mean size), and by at most 0.03."], "outcome": "The top is a saddle that was converged on DFT's forces, with a negative curvature along its mode. DFT relaxations from its two sides gave the structures before and after it. Those could stop at 0.05 eV/Å, so either may be a shelf and no true minimum.", "top_above_the_reactants_eV": {"rev-vdW-DF2": 0.01, "r²SCAN+rVV10": 0.01, "optB88-vdW": 0.0, "RPBE": -0.01, "range": "0.02 eV, of values near zero (0.01 eV without RPBE)"}, "reaction_energy_eV": {"rev-vdW-DF2": -1.55, "r²SCAN+rVV10": -1.66, "optB88-vdW": -1.53, "RPBE": -2.06, "range": "0.53 eV, 31% of their mean size (0.13 eV without RPBE)", "signs": "agree"}, "rates": {"about": "By transition-state theory, at kT/h over the highest in free energy of the top and the two sides, with no tunnelling, diffusion or count of equivalent paths. Where two fragments meet, a constant is per site, and is to be multiplied by both coverages. The adsorbate's atoms vibrate harmonically on a rigid slab, with imaginary modes and those under 50 cm⁻¹ raised to that, which understates the entropy of what is loosely bound.", "°C": [200, 300, 400], "forward": {"rev-vdW-DF2_zero_point_change_to_the_top_eV": 0.0, "rev-vdW-DF2_prefactor_over_the_top_at_300_°C_per_s": "2.0e+12", "log10_rate_constant_per_s": {"rev-vdW-DF2": [12.3, 12.3, 12.3], "r²SCAN+rVV10": [12.3, 12.3, 12.3], "optB88-vdW": [12.3, 12.3, 12.3], "RPBE": [12.4, 12.4, 12.4], "range": [0.1, 0.1, 0.1], "range_without_RPBE": [0.0, 0.0, 0.0]}}, "backward": {"rev-vdW-DF2_zero_point_change_to_the_top_eV": -0.01, "rev-vdW-DF2_prefactor_over_the_top_at_300_°C_per_s": "1.1e+11", "log10_rate_constant_per_s": {"rev-vdW-DF2": [-5.4, -2.5, -0.5], "r²SCAN+rVV10": [-6.6, -3.5, -1.4], "optB88-vdW": [-5.2, -2.3, -0.3], "RPBE": [-10.7, -6.9, -4.2], "range": [5.5, 4.6, 3.9], "range_without_RPBE": [1.4, 1.2, 1.1]}}}, "in_rev-vdW-DF2": {"apart": {"Ru(PF3)4*": "Ru to 2 Ru and 2 Si; P to 1 Ru (×2)", "Ru(PF3)3*": "Ru to 2 Ru and 2 Si", "PF3*": "P to 1 Ru"}, "along_the_path": {"before": {"eV_against_the_top_on_the_structures_mesh": -0.01, "parting_Ru1–P11_Å": 2.41, "bonded": "Ru to 2 Ru and 2 Si; P to 1 Ru (×2)"}, "top": {"eV_against_the_top_on_the_structures_mesh": 0.0, "parting_Ru1–P11_Å": 2.57, "bonded": "Ru to 2 Ru and 2 Si; P to 1 Ru (×2)"}, "after": {"eV_against_the_top_on_the_structures_mesh": -0.36, "parting_Ru1–P11_Å": 3.5, "bonded": "Ru to 2 Ru and 2 Si; P to 1 Ru"}}, "at_the_top": {"bonds_to_the_slab_Å": {"Ru1–Si(s)": [2.51, 2.52], "Ru1–Ru(s)": [2.96, 2.97], "P7–Ru(s)": [2.65], "P11–Ru(s)": [2.41]}, "own_bonds_Å": {"Ru1–P3": 2.28, "F2–P3": 1.57, "P3–F4": 1.58, "P3–F5": 1.58, "Ru1–P7": 2.33, "F6–P7": 1.62, "P7–F8": 1.6, "P7–F9": 1.6, "Ru1–P11": 2.57, "F10–P11": 1.61, "P11–F12": 1.64, "P11–F13": 1.6, "Ru1–P15": 2.28, "F14–P15": 1.58, "P15–F16": 1.57, "P15–F17": 1.58}, "bader_charge_e": -0.54, "bader_charges_e": {"Ru1": -0.13, "F2": -0.78, "P3": 2.38, "F4": -0.8, "F5": -0.8, "F6": -0.79, "P7": 2.21, "F8": -0.81, "F9": -0.81, "F10": -0.8, "P11": 2.17, "F12": -0.79, "F13": -0.8, "F14": -0.8, "P15": 2.38, "F16": -0.78, "F17": -0.8}, "work_function_eV": {"clean": 5.13, "with_it": 5.54}, "d_band_centre_of_the_bonded_atoms_when_clean_eV": -1.32, "largest_move_of_a_slab_atom_Å": 0.2, "wavenumbers_cm-1": "20 32 41 45 51 60 66 74 85 93 95 105 117 126 138 163 177 183 188 189 196 203 208 214 253 259 298 305 326 350 355 361 365 415 421 472 481 491 504 665 690 723 746 763 779 794 810 817 819 837 869", "structure_Å": "Ru1 0.00 0.00 2.03; F2 1.48 0.92 4.90; P3 1.55 1.04 3.34; F4 1.67 2.61 3.25; F5 3.09 0.72 3.16; F6 -1.28 1.69 4.19; P7 -1.36 1.81 2.57; F8 -2.96 1.82 2.64; F9 -1.00 3.36 2.65; F10 1.20 -3.60 2.61; P11 1.52 -2.04 2.40; F12 1.32 -1.84 4.01; F13 3.10 -1.99 2.62; F14 -2.98 -0.95 3.21; P15 -1.42 -1.21 3.33; F16 -1.32 -1.16 4.89; F17 -1.48 -2.79 3.16; Si(s) -1.20 -0.90 0.01; Si(s) 1.24 0.84 0.01; Ru(s) 1.27 -1.78 0.02; Ru(s) -1.21 1.70 -0.08"}}, "notes": ["Whatever has over nine atoms other than H is in a wider cell than the rest. Each energy is taken against its own cell's clean slab."], "doubts": ["Some of these results are doubtful; see the notes after them."], "notes_on_the_results": {"doubts": ["On a rigid slab the saddle has no imaginary mode, so its lowest one is left out of the rates."]}, "run_times": ["a search for a fragment's poses with the learned potential PET-MAD (129 atoms): 481 s on 16 vCPUs (AMD EPYC).", "a search for a step's saddles with the learned potential PET-MAD (129 atoms): 1,882 s on 16 vCPUs (AMD EPYC).", "rev-vdW-DF2 search for a saddle and its ends in our DFT code, with the learned potential PET-MAD choosing the steps, 2 runs (129 atoms): 579 to 1,051 s each on 16 vCPUs (AMD EPYC, Intel Xeon).", "rev-vdW-DF2 relaxation of a slab in our DFT code (112 atoms): 51 s on 16 vCPUs (AMD EPYC).", "rev-vdW-DF2 single point on a slab in our DFT code, with a search for lower electronic states, 3 runs (112 to 129 atoms): 32 to 582 s each on 16 vCPUs (AMD EPYC, Intel Xeon).", "r²SCAN+rVV10 single point on a slab in our DFT code, with a search for lower electronic states, 2 runs (112 to 129 atoms): 232 to 728 s each on 16 vCPUs (AMD EPYC, Intel Xeon).", "optB88-vdW single point on a slab in our DFT code, with a search for lower electronic states, 2 runs (112 to 129 atoms): 64 to 164 s each on 16 vCPUs (AMD EPYC).", "RPBE single point on a slab in our DFT code, with a search for lower electronic states, 2 runs (112 to 129 atoms): 51 to 77 s each on 16 vCPUs (AMD EPYC).", "searches for saddles and their ends with a learned potential, and not DFT (129 atoms): 21 s on one shared H100.", "rev-vdW-DF2 force constants of an adsorbate by finite differences in our DFT code, 3 runs (129 atoms): 944 to 1,246 s each on 16 vCPUs (AMD EPYC)."]}